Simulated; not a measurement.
{"material": "amorphous La₅₉Hf₃₁Zr₅Te₅ oxide", "nominal_atomic_percent": {"Hf": 11.46, "La": 21.81, "O": 63.03, "Te": 1.85, "Zr": 1.85}, "how_its_cells_were_made": "The learned potential PET-MAD-S 1.6 cooled 6 melts of about 100 atoms (starting temperature 4400 to 4500 K) at 97 to 290 K/ps, with its pressure corrected to DFT's, to 45% of their starting temperature, and then to 300 K in a few ps. VASP, in r²SCAN+rVV10 without spin, then relaxed each glass's atoms and volume at 0 K. Springs kept the hot anions from pairing. So fast a quench leaves more disorder than a real glass has, and the composition may really crystallise or unmix.", "cell": "Number 1 of 6. One cell's values scatter about the glass's.", "atoms_in_the_cell": {"Hf": 11, "La": 22, "O": 63, "Te": 2, "Zr": 2}, "structure": {"method": "A learned potential's quench, last relaxed in r²SCAN+rVV10 by our DFT code.", "cubic_cell_side_angstrom": 11.552, "positions_angstrom": {"Hf": [[7.14, 1.75, 1.61], [10.81, 6.34, 10.77], [6.8, 9.03, 8.78], [5.0, 9.78, 11.23], [3.24, 2.53, 6.63], [4.07, 5.4, 5.26], [9.62, 1.24, 3.59], [9.86, 5.91, 5.2], [2.57, 4.07, 0.0], [11.3, 9.3, 0.3], [4.19, 1.17, 0.48]], "La": [[1.03, 6.18, 2.26], [4.65, 6.34, 8.23], [6.66, 7.41, 4.98], [7.04, 3.58, 5.34], [0.68, 1.24, 1.33], [1.2, 4.91, 8.39], [9.18, 4.47, 2.03], [1.62, 0.63, 9.19], [6.31, 1.65, 8.94], [9.86, 2.03, 7.24], [3.57, 2.85, 3.15], [10.72, 9.35, 8.23], [2.33, 8.59, 9.83], [1.65, 7.86, 5.58], [8.17, 7.8, 0.44], [5.94, 4.73, 11.13], [0.76, 0.02, 5.62], [8.47, 5.6, 8.36], [2.97, 10.02, 2.69], [7.56, 10.92, 6.27], [10.1, 9.38, 3.9], [4.19, 10.34, 6.87]], "O": [[7.42, 3.57, 0.9], [6.82, 7.04, 9.17], [4.65, 8.79, 9.34], [3.93, 7.24, 5.96], [4.63, 3.34, 5.22], [10.36, 3.7, 8.96], [10.91, 6.49, 8.76], [2.48, 2.03, 11.05], [2.62, 7.72, 3.08], [4.35, 3.24, 0.75], [6.63, 4.06, 9.04], [11.44, 9.39, 5.98], [3.58, 4.89, 9.98], [8.54, 9.69, 8.07], [2.5, 9.97, 5.0], [9.48, 0.07, 5.27], [5.58, 11.09, 4.82], [3.24, 4.58, 7.04], [6.93, 9.45, 10.84], [3.18, 5.67, 1.18], [8.89, 7.18, 6.29], [11.04, 4.63, 3.61], [6.11, 6.68, 0.89], [2.93, 0.86, 2.03], [8.34, 5.72, 3.94], [9.75, 9.22, 1.6], [6.17, 1.31, 11.38], [5.15, 10.83, 1.42], [11.3, 1.58, 10.62], [8.04, 0.14, 2.57], [1.6, 3.49, 1.83], [5.08, 5.78, 3.57], [5.49, 1.61, 2.53], [1.06, 10.29, 1.41], [9.95, 8.29, 10.56], [8.08, 2.66, 3.46], [2.2, 10.2, 7.98], [6.13, 8.76, 6.85], [2.63, 1.49, 5.06], [10.11, 2.17, 1.82], [0.75, 4.88, 10.86], [0.12, 4.98, 6.14], [0.44, 10.18, 10.18], [8.88, 5.66, 10.8], [5.41, 8.66, 3.05], [1.41, 2.48, 7.5], [4.05, 1.24, 7.82], [0.8, 7.65, 0.04], [11.2, 7.25, 4.24], [8.72, 1.63, 9.54], [6.13, 10.97, 8.3], [7.79, 9.42, 4.21], [3.75, 11.23, 10.65], [11.3, 0.09, 3.36], [5.97, 5.53, 6.32], [10.79, 2.35, 5.01], [2.21, 7.07, 8.18], [3.79, 8.54, 0.57], [10.38, 6.32, 1.29], [7.52, 1.75, 6.83], [2.24, 5.17, 4.33], [9.03, 4.34, 6.36], [11.2, 0.18, 7.74]], "Te": [[0.67, 3.76, 4.79], [9.85, 2.75, 10.53]], "Zr": [[4.43, 7.03, 2.04], [6.35, 10.49, 3.16]]}}, "density": {"method": "The volume that VASP's r²SCAN+rVV10 gave after the learned potential's quench.", "known_error": "It was 4% from the measured density (root mean square) in 45 oxide glasses and dense films.", "g_per_cm3": 6.96}, "thermal_conductivity": {"method": "Calculated by the harmonic theory of Allen and Feldman, in r²SCAN+rVV10 without spin, by our plane-wave PAW DFT code. That relaxed the cell's atoms again at its volume, to 0.003 eV/Å, and found its force constants by perturbation theory, at 500 eV and Γ. They were interpolated to 4×4×4 wavevectors, with the long-ranged forces of the Born charges. A mode's diffusivity sums its couplings to the others by the heat flux, and we gave that sum's delta function a Gaussian's standard deviation of 0.88 meV, which is four spacings of the lower half of the modes. The modes have Bose–Einstein statistics, and the structure is frozen at every temperature. Anharmonicity, the long free paths of sound waves, any electrons' heat and a film's interfaces are left out.", "known_error": "It usually reads low, and it failed its check on films. For about 55 bulk oxide glasses at room temperature, it gave a median 0.8 of the measured value, and 0.65 to 1.1 for eight in ten. About a quarter of those were measured as diffusivities, which we multiplied by our own heat capacities. For 19 oxide and nitride films the median was 0.8 too, but that range was 0.5 to 1.6, and it predicted the changes between one laboratory's films no better than assuming none. In–Zn and In–Ga–Zn oxides read 0.45 to 0.75, and no oxide of Hf or Zr could be checked. Other temperatures are nearly unchecked, and the cold values can be much lower still, as Si₃N₄'s was at 100 K.", "at_300_k_w_per_m_k": 0.733, "along_x_y_and_z_at_300_k_w_per_m_k": [0.748, 0.737, 0.715], "by_temperature_w_per_m_k": {"100 K": 0.413, "150 K": 0.545, "200 K": 0.634, "250 K": 0.693, "300 K": 0.733, "400 K": 0.78, "500 K": 0.805, "600 K": 0.82}}, "dielectric_response": {"method": "Perturbation theory in r²SCAN+rVV10 by our DFT code, on a shifted 2×2×2 mesh, with the ions' part from the harmonic modes at Γ. One soft mode can dominate that part in a cell.", "known_error": "These weren't themselves checked against measurements. In 356 oxide cells both constants were a median 2% above those of a method in VASP, whose static constant erred by about 25% against measured oxides. That one was 1.6 to 1.8 times too high for five of nine films with much La or Zr, and only 0.4 to 0.6 of the four highest measured constants, those of Nb₂O₅, SrTa₂O₆, LaLuO₃ and a bismuth borate.", "electronic_dielectric_constant": 4.26, "static_dielectric_constant": 23.7, "mean_born_charges_e": {"Hf": 4.64, "La": 4.17, "O": -2.55, "Te": 3.81, "Zr": 5.12}}, "notes_on_the_results": {"remarks": ["1 of the 6 melts showed Bragg peaks at first, and ended amorphous only when cooled again, faster."]}, "run_times": ["r²SCAN+rVV10 relaxation, perturbation theory with a field and Allen–Feldman sums in our DFT code (100 atoms): 897 s on 16 vCPUs (AMD EPYC)."]}